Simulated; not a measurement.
{"material": "amorphous Sb₁₇Te₅₁Se₃₂", "nominal_atomic_percent": {"Sb": 17.0, "Se": 32.0, "Te": 51.0}, "how_its_cells_were_made": "A learned potential (a NEP) cooled 6 melts of about 100 atoms (starting temperature 1200 K) at 0.7 K/ps, under 0.3 GPa, and another, PET-MAD, annealed them. VASP, in r²SCAN+rVV10 without spin, then relaxed each glass's atoms and volume at 0 K. The melts were cooled under a load, which was chosen to bring six trial glasses near their measured densities. So fast a quench leaves more disorder than a real glass has, and the composition may really crystallise or unmix.", "cell": "Number 4 of 6. One cell's values scatter about the glass's.", "atoms_in_the_cell": {"Sb": 18, "Se": 33, "Te": 53}, "structure": {"method": "A learned potential's quench, last relaxed in r²SCAN+rVV10 by our DFT code.", "cubic_cell_side_angstrom": 15.132, "positions_angstrom": {"Sb": [[9.84, 6.64, 8.55], [3.67, 0.21, 3.43], [8.86, 6.99, 0.08], [1.63, 3.74, 1.85], [4.51, 11.42, 2.71], [5.42, 9.09, 5.57], [0.08, 12.43, 2.81], [5.6, 14.42, 0.13], [13.46, 0.18, 4.64], [9.23, 8.97, 4.02], [3.03, 7.53, 8.07], [12.1, 11.97, 12.23], [12.16, 6.36, 11.5], [2.08, 6.31, 4.6], [7.34, 5.42, 3.63], [12.49, 8.6, 15.05], [6.98, 1.47, 5.89], [13.36, 11.87, 8.46]], "Se": [[9.78, 0.18, 4.63], [4.76, 2.8, 5.54], [2.75, 12.81, 4.14], [13.48, 12.74, 5.07], [3.51, 9.96, 7.19], [11.58, 6.27, 14.19], [6.76, 3.56, 14.22], [8.04, 0.06, 14.31], [5.26, 7.06, 13.98], [3.75, 9.09, 3.52], [2.83, 0.14, 1.0], [9.16, 4.25, 9.36], [1.68, 3.7, 4.45], [15.07, 0.04, 2.65], [12.57, 6.0, 8.57], [10.03, 9.32, 0.33], [0.16, 4.62, 11.03], [0.85, 6.88, 6.84], [6.48, 11.34, 4.41], [0.3, 9.74, 3.58], [6.07, 14.52, 2.72], [10.08, 7.77, 10.88], [7.27, 7.64, 13.0], [2.06, 13.18, 9.17], [14.1, 12.82, 10.76], [8.55, 3.48, 5.48], [13.41, 3.5, 2.31], [10.48, 11.47, 10.23], [13.0, 9.51, 12.57], [8.34, 6.97, 5.45], [4.39, 6.31, 5.78], [1.82, 12.03, 0.8], [6.43, 1.77, 8.53]], "Te": [[2.17, 11.51, 11.87], [10.83, 11.79, 3.0], [7.69, 10.4, 8.01], [0.1, 11.02, 14.35], [1.94, 7.83, 0.97], [0.09, 0.63, 6.84], [12.71, 3.45, 8.7], [10.2, 9.87, 6.65], [10.43, 1.57, 6.77], [6.48, 4.86, 10.72], [10.79, 3.82, 11.43], [0.36, 5.08, 13.63], [8.31, 11.27, 12.94], [1.48, 7.77, 13.34], [7.66, 13.43, 7.61], [5.12, 2.97, 2.47], [6.81, 7.6, 8.65], [4.02, 14.79, 8.61], [2.81, 14.1, 12.88], [11.2, 0.63, 1.57], [5.17, 13.38, 6.32], [3.85, 9.78, 13.39], [10.05, 14.02, 10.17], [6.91, 2.37, 11.94], [5.23, 11.32, 9.68], [6.87, 7.84, 1.92], [14.52, 3.51, 6.54], [9.72, 4.98, 2.12], [0.59, 12.74, 7.01], [13.98, 9.16, 8.88], [13.46, 9.2, 4.96], [14.84, 5.82, 1.61], [5.28, 4.01, 7.91], [12.27, 0.43, 14.11], [6.67, 12.97, 11.58], [11.74, 7.57, 3.5], [9.3, 13.3, 1.17], [12.95, 11.97, 0.89], [15.0, 1.74, 11.85], [9.87, 12.91, 5.65], [4.61, 2.07, 15.0], [2.42, 4.05, 9.68], [3.73, 5.61, 1.61], [1.23, 8.74, 10.16], [4.0, 5.56, 11.93], [12.04, 15.02, 8.45], [7.16, 11.47, 0.34], [0.04, 14.68, 13.67], [5.32, 8.79, 10.83], [2.67, 1.45, 11.01], [13.04, 3.16, 13.74], [8.94, 2.14, 0.52], [12.53, 4.06, 4.57]]}}, "density": {"method": "The volume that VASP's r²SCAN+rVV10 gave after the learned potential's quench.", "known_error": "It was about 4% under the measured density in 32 chalcogenide glasses and films.", "g_per_cm3": 5.54}, "thermal_conductivity": {"method": "Calculated by the harmonic theory of Allen and Feldman, in r²SCAN+rVV10 without spin, by our plane-wave PAW DFT code. That relaxed the cell's atoms again at its volume, to 0.003 eV/Å, and found its force constants by perturbation theory, at 300 eV and Γ. They were interpolated to 4×4×4 wavevectors. The long-ranged forces of the Born charges are left out in this cell, where the filled and empty levels at that k-point, which may be a defect's, lie within 0.5 eV, and the levels there are smeared by 0.05 eV. A mode's diffusivity sums its couplings to the others by the heat flux, and we gave that sum's delta function a Gaussian's standard deviation of 0.27 meV, which is four spacings of the lower half of the modes. The modes have Bose–Einstein statistics, and the structure is frozen at every temperature. Anharmonicity, the long free paths of sound waves, any electrons' heat and a film's interfaces are left out.", "known_error": "It usually reads low, and it failed its check on changes. For about 35 chalcogenide glasses and films at room temperature, it gave a median of about 0.75 of the measured value, and 0.6 to 1.15 for eight in ten. Most bulk selenides read about 0.7, as did Ge₂Sb₂Te₅, the best-measured film, while one laboratory's films and two Te-rich glasses mostly read high. It followed the changes among bulk Ge–Ga–Se glasses, but among like tellurides it did worse than assuming none. Other temperatures are unchecked, and many such glasses soften or crystallise below 600 K.", "cautions": ["Some of these results are doubtful; see the notes after them."], "at_300_k_w_per_m_k": 0.164, "along_x_y_and_z_at_300_k_w_per_m_k": [0.159, 0.164, 0.169], "by_temperature_w_per_m_k": {"100 K": 0.154, "150 K": 0.16, "200 K": 0.162, "250 K": 0.163, "300 K": 0.164, "400 K": 0.165, "500 K": 0.165, "600 K": 0.165}, "notes_on_the_results": {"cautions": ["In this cell, some interpolated modes away from Γ are imaginary, and are left out."]}}, "run_times": ["r²SCAN+rVV10 relaxation, perturbation theory and Allen–Feldman sums in our DFT code (104 atoms): 3,273 s on 16 vCPUs (AMD EPYC)."]}